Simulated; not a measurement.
{"formula": "FeCo2Rh9", "space_group": "P4/mmm", "property": "orbital make-up of the electronic states", "method": {"name": "r²SCAN, with Löwdin's projections of the states", "program": "our DFT code", "known_error": "In our tests on 61 crystals, our DFT code and VASP agreed within 0.05 eV on a centre and 1 point on a share nine times in ten, but another choice of orbitals often changes a share by 10 to 60% of itself, and typically moves a centre by 0.1 eV, or by 0.3 for an early metal's d and 0.7 for a metal's p."}, "notes": ["Our DFT code projects the states on free atoms' orbitals, made orthogonal by Löwdin's method, and our own script averages over energy, so counts and shares are approximate.", "A shell's centre is the mean energy of the middle 80% of its filled states, over all its element's atoms, and its marks are the means around their 10% and 90% points. Its count includes its share of the bonds, so a formally empty shell has one too.", "Energies are from the Fermi level, and states are counted down to −12 eV. A shell may have gaps between its marks, so its centre is a mean and needn't be a level. Weight in a distant band can pull a mark far out, and the centre too.", "Densities of states are of both spins, and are converged to about 5%, except beside narrow peaks and in dips. Those at the Fermi level are averaged over about 0.1 eV, so beside a steep edge they take in its tail.", "The rest of the states lies in shells that aren't named, such as most elements' outer s, or in no orbital, as between the atoms. Most metals' empty p shells aren't projected on, so their neighbours' counts and shares take in part of that weight.", "The remaining notes are on the crystal's structure and ground state.", "r²SCAN puts the magnetic metals Cr, Fe and Co too low in energy beside many of their compounds, so one that has been made can seem unstable, most of all where that element is among its competing phases.", "r²SCAN can give a metal moments that are too large, or that the real one lacks, and can choose the wrong order."], "values": {"filled_shells": {"Fe 3d": {"electrons_per_atom": 6.4, "centre_eV": -3.54, "lower_mark_eV": -5.4, "upper_mark_eV": -0.9}, "Co 3d": {"electrons_per_atom": 7.5, "centre_eV": -3.13, "lower_mark_eV": -5.2, "upper_mark_eV": -0.8}, "Rh 4d": {"electrons_per_atom": 8.2, "centre_eV": -2.92, "lower_mark_eV": -5.3, "upper_mark_eV": -0.7}}, "states_at_the_fermi_level_per_eV_per_atom": 0.85, "mean_states_per_eV_per_atom_in_ranges_from_the_fermi_level": {"−1.5 to 0 eV": 1.4, "−0.3 to 0 eV": 0.93, "0 to 0.3 eV": 0.89, "0 to 1.5 eV": 1.03}, "shares_at_the_fermi_level_percent": {"Rh 4d": 72, "Co 3d": 17, "Fe 3d": 3, "the rest": 8}, "states_at_the_fermi_level_per_eV_per_atom_of_its_element": {"Fe 3d": 0.35, "Co 3d": 0.85, "Rh 4d": 0.81}}, "structure": {"cell": {"a": 3.765, "c": 11.309}, "sites": [["Fe", "1a", 0, 0, 0], ["Co", "2g", 0, 0, 0.3336], ["Rh", "1c", 0.5, 0.5, 0], ["Rh", "2e", 0, 0.5, 0.5], ["Rh", "2h", 0.5, 0.5, 0.3338], ["Rh", "4i", 0, 0.5, 0.1688]], "relaxed_in": "r²SCAN", "starting_structure": "a calculated one from the Alexandria database"}, "ground_state": {"method": "r²SCAN", "program": "our DFT code", "energy_above_hull_meV_per_atom": 32, "magnetic_order": "ferromagnetic"}, "notes_on_the_results": {"notes": ["Within 1.5 eV of the Fermi level the density of states, per eV and atom and averaged over about 0.1 eV, is highest (2.21) at −0.80 eV. It stays above half of that from −2.18 to −0.33 eV, which reaches beyond those 1.5 eV. Within 1.5 eV of the Fermi level it is lowest (0.85) at +0.05 eV."]}, "run_times": {"this_property": ["Our DFT code, r²SCAN single point with density of states (12 atoms, 400 k-points, 1,734-point k-mesh for the density of states, spin-polarised): 2.7 min on 16 vCPUs (Intel Xeon)."]}}